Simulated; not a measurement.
{"formula": "V2Co9Ni", "space_group": "P4/mmm", "property": "magnetic ground state among collinear orders", "method": {"name": "r²SCAN", "program": "dft", "known_error": "On metals of V to Ni other than oxides and halides in our tests, it told rightly whether a magnet has a net moment or is an antiferromagnet in 82 of 96, made strong magnets' net moments 14% too large on average, and gave moments to 13 of 22 that have no magnetic order. Its competing phases and elements may have used any of our builds. Put on one zero, their energies agreed within 0.13 meV per atom in nine of ten, but about one magnetic run in fifty ended in another state."}, "notes": ["The moments are spins alone, and a site's is that within a sphere whose radius is about 0.4 of its atom's shortest bond.", "A label such as Co1 counts that element's sites, in the structure's order.", "Moments that are too large can reverse the polarisation's sign, as they do in iron.", "r²SCAN puts the magnetic metals Cr, Fe and Co too low in energy beside many of their compounds, so one that has been made can seem unstable, most of all where that element is among its competing phases.", "In our tests r²SCAN made most magnetic metals' net moments too large, a few by over half. A weak moment can be several times too large, and even a large one may not be real."], "caution": "Some of these results are doubtful; see the notes after them.", "structure": {"cell": {"a": 3.505, "c": 10.6}, "sites": [["V", "2g", 0, 0, 0.3355], ["Co", "1c", 0.5, 0.5, 0], ["Co", "2e", 0, 0.5, 0.5], ["Co", "2h", 0.5, 0.5, 0.3329], ["Co", "4i", 0, 0.5, 0.162], ["Ni", "1a", 0, 0, 0]], "relaxed_in": "r²SCAN", "starting_structure": "a calculated one from the Alexandria database"}, "values": {"magnetic_order": "ferrimagnetic", "kind_of_order_is_decided_in_this_method": true, "net_moment_μB_per_formula_unit": 10.48, "magnetisation_T": 0.94, "site_moments_μB": {"V": -1.17, "Co1": 1.86, "Co2": 1.07, "Co3": 1.17, "Co4": 1.74, "Ni": 0.88}, "spin_polarisation_at_fermi_level_percent": -89, "list_of_orders": [{"order": "the ground state's order (spins opposed in none of the Co1–Co4 pairs at 2.45 Å, all of the Co2–V pairs at 2.47 Å, none of the Co3–Co4 pairs at 2.52 Å and none of the Co1–Co2 pairs at 5.58 Å)", "energy_meV_per_magnetic_atom": 0}, {"order": "spins opposed in none of the Co1–Co4 pairs at 2.45 Å, all of the Co3–Co4 pairs at 2.52 Å and all of the Co1–Co2 pairs at 5.58 Å (no moment on V)", "energy_meV_per_magnetic_atom": 54}, {"order": "spins opposed in half of the Co1–Co4 pairs at 2.45 Å, half of the Co2–V pairs at 2.47 Å, none of the Co3–Co4 pairs at 2.52 Å and all of the Co1–Co2 pairs at 5.58 Å (0.2 to 0.9 μB on V and 0.6 μB on Ni)", "energy_meV_per_magnetic_atom": 76}, {"order": "spins opposed in all of the Co1–Co4 pairs at 2.45 Å, all of the Co2–V pairs at 2.47 Å, all of the Co3–Co4 pairs at 2.52 Å and none of the Co1–Co2 pairs at 5.58 Å (0.2 μB on V)", "energy_meV_per_magnetic_atom": 114}]}, "ground_state": {"method": "r²SCAN", "program": "dft", "energy_above_hull_meV_per_atom": 64}, "notes_on_the_results": {"notes": ["By their coarse meshes of k-points, the list's energies can be several meV off.", "The polarisation is averaged over about 0.1 eV, and is negative since it favours the minority spin.", "Spins are parallel out to 2.45 Å, and opposed in all of the Co2–V pairs at 2.47 Å and in none of the Co1–Ni pairs at 2.48 Å.", "This is the lowest state found from 74 collinear starts. The list's distances and energies, per V or Co or Ni atom, are from rougher runs with fewer k-points, on the structure relaxed from parallel spins. Some spins of a parallel start turned over by themselves, so there is no relaxed parallel state to compare with. The list leaves out further states, from +76 up."]}}